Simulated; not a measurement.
{"formula": "Ti2FeRu", "space_group": "P4/mmm", "property": "magnetic ground state among collinear orders", "method": {"name": "r²SCAN", "program": "dft", "known_error": "On metals of V to Ni other than oxides and halides in our tests, it told rightly whether a magnet has a net moment or is an antiferromagnet in 82 of 96, made strong magnets' net moments 14% too large on average, and gave moments to 13 of 22 that have no magnetic order. Its competing phases and elements may have used any of our builds. Put on one zero, their energies agreed within 0.13 meV per atom in nine of ten, but about one magnetic run in fifty ended in another state."}, "notes": ["The moments are spins alone, and a site's is that within a sphere whose radius is about 0.4 of its atom's shortest bond.", "The polarisation is averaged over about 0.1 eV.", "Moments that are too large can reverse the polarisation's sign, as they do in iron.", "r²SCAN puts the magnetic metals Cr, Fe and Co too low in energy beside many of their compounds, so one that has been made can seem unstable, most of all where that element is among its competing phases.", "In our tests r²SCAN made most magnetic metals' net moments too large, a few by over half. A weak moment can be several times too large, and even a large one may not be real."], "caution": "Some of these results are doubtful; see the notes after them.", "values": {"magnetic_order": "ferrimagnetic", "kind_of_order_is_decided_in_this_method": false, "net_moment_μB_per_formula_unit": 0.18, "magnetisation_T": 0.037, "site_moments_μB": {"Ti": -0.35, "Fe": 1.2, "Ru": 0.05}, "spin_polarisation_at_fermi_level_percent": 29, "list_of_orders": [{"order": "parallel spins on Fe", "energy_meV_per_magnetic_atom": 0}, {"order": "spins opposed in none of the Fe–Fe pairs at 3.02 Å and all at 6.01 Å", "energy_meV_per_magnetic_atom": 2.0}, {"order": "spins opposed in half of the Fe–Fe pairs at 3.02 Å and all at 6.01 Å (0.6 μB on Fe)", "energy_meV_per_magnetic_atom": 21}, {"order": "spins opposed in 1/4 of the Fe–Fe pairs at 3.02 Å and none at 6.01 Å (0.6 μB on Fe)", "energy_meV_per_magnetic_atom": 22}]}, "structure": {"cell": {"a": 3.025, "c": 6.005}, "sites": [["Ti", "2g", 0, 0, 0.2425], ["Fe", "1c", 0.5, 0.5, 0], ["Ru", "1d", 0.5, 0.5, 0.5]], "relaxed_in": "r²SCAN", "starting_structure": "a calculated one from the Alexandria database"}, "ground_state": {"method": "r²SCAN", "program": "dft", "energy_above_hull_meV_per_atom": 12}, "notes_on_the_results": {"notes": ["By their coarse meshes of k-points, the list's energies can be several meV off.", "The magnetic order is undecided, since the lowest states are too close to rank with confidence. The values are for one of them. The sites' moments are largely cancelled by an opposed spin that is spread over the other atoms and between them.", "This is the lowest state found from 14 collinear starts. The list's distances and energies, per Fe, are from rougher runs with fewer k-points, on the structure relaxed from parallel spins. With the two compared states relaxed and with the full k-points, the best other state whose large spins aren't parallel lies 0.3 meV per Fe higher. The list leaves out further states, from +22 up."]}}